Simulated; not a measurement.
{"formula": "Cs2NaPbP2", "space_group": "Ibam", "property": "band gap", "method": {"name": "HSE06, without phonons or spin–orbit coupling, but for the values that name the coupling", "program": "dft", "known_error": "In our tests HSE06 closed several narrow gaps, of up to 0.3 eV, and an optical one of 0.75 eV. A zero can also be false where the real crystal has a lower symmetry."}, "structure": {"cell": {"a": 6.906, "b": 16.223, "c": 6.958}, "sites": [["Cs", "8j", 0.2311, 0.178, 0], ["Na", "4a", 0, 0, 0.25], ["Pb", "4b", 0.5, 0, 0.25], ["P", "8j", 0.233, 0.4056, 0]], "relaxed_in": "r²SCAN+rVV10", "starting_structure": "a guess, made by putting other elements into a structure that a learned potential had relaxed, and scaling its cell"}, "values": {"band_gap_eV": 0.0, "band_gap_with_spin_orbit_eV": 0.0}, "ground_state": {"method": "r²SCAN+rVV10", "program": "dft", "energy_above_hull_meV_per_atom": 93, "band_gap_eV": 0.0, "band_gap_with_spin_orbit_eV": 0.0, "magnetic_order": "none"}, "notes_on_the_results": {"notes": ["The valence and conduction bands overlap, by at least 0.51 eV.", "When HSE06 is made self-consistent with spin–orbit coupling, any gap is still under 0.05 eV."]}, "run_times": {"this_property": ["HSE06 single point with band energies (12 atoms, 48 k-points, bands at 5 k-points): 44 s on 16 vCPUs (Intel Xeon).", "HSE06+SOC single point with band energies (12 atoms, 48 k-points, bands at 1 k-point): 2.9 min on 32 vCPUs (Intel Xeon).", "Together these used 1.7 vCPU-hours."]}}